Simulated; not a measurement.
{"molecule": "WHF5", "what": "The cross section and rate for the ionisation of pentafluorohydridotungsten by electrons, with its polarisability, in the gas", "formula": "HF5W", "about": "Each species is calculated as one molecule in vacuum, in its lowest form found. Molecules are chosen to fill series, and some have never been made.", "series": ["The ions of WF5X, in the gas", "The ions of WHX5, in the gas", "The ions of WH₆₋ₙFₙ, in the gas", "The ions of WHFₙ, in the gas"], "method": {"structure": "The lowest form found of the neutral, a singlet, from starts that the learned potential OrbMol-v2 proposed. It was relaxed in ωB97X-D3(BJ), in PySCF.", "cross_section": "The binary-encounter-Bethe (BEB) model of Kim and Rudd (Phys. Rev. A 50, 3954), a formula with no fitted constant, on the binding and kinetic energies of Hartree–Fock orbitals from PySCF 2.15.1. Those are in def2-TZVP. The level with the largest share (99%) of the orbital that ωB97X-D3(BJ)'s ion lacks is moved to ωB97M-V's vertical ionisation energy, as is any that lies above that, and the others keep Hartree–Fock's energies, which are often too deep. The rates depend strongly on those levels, so they're rougher than the peak. It's the total over all the ions that a collision gives, but leaves out excitation followed by autoionisation. Orbitals of like energies are listed together. Atoms beyond Ne have that basis uncontracted, and SBKJC core potentials, after Huo and Kim (Chem. Phys. Lett. 319, 576). Ionisation from those cores is left out.", "on_G₀W₀'s_levels": "The same sum, on ωB97X-D3(BJ)'s orbitals in that basis, with their binding energies from PySCF's G₀W₀ (density-fitted, by analytic continuation), and with no level moved. Each estimates a band of the photoelectron spectrum, without spin–orbit coupling, though beyond about 20 eV a real band often breaks up into satellites. Levels that DFT puts deeper than 40 eV only keep DFT's energies, and are marked so. A level's make-up is Löwdin's, in the free atoms' orbitals.", "dipole_and_polarisability": "ωB97M-V without its VV10 term, in PySCF, with all electrons in x2c-TZVPPall and diffuse functions. The polarisability is the electronic part alone, from the dipole in small static fields."}, "checks_against_measurements": ["On 1 measured peak cross section of a transition metal's compound, BEB on Hartree–Fock's levels is off by 0.30 Å² (2.0%), but that is too few to judge. BEB on G₀W₀'s levels is off by 9.7%.", "The rates, and the cross sections away from the peak, aren't checked.", "On 23 measured first photoelectron bands of transition metals' compounds (mostly closed shells), G₀W₀ is off by a mean of 0.25 eV (2.6%) and at most 0.7 eV, which passes the limit of 5% that was set beforehand. Their deeper levels aren't checked.", "On 16 measured polarisabilities (of hydrides, halides, three metallocenes and OsO4), ωB97M-V is off by a mean of 0.31 Å³ (3.6%), which passes the limit of 6% that was set beforehand, as do its trends. It had no case like this one, so this counts as unchecked."], "vertical_ionisation_energy_eV": {"ωB97M-V": 13.02, "PBE0-D3(BJ)": 12.75, "r²SCAN-D4": 12.42, "B2GP-PLYP-D3(BJ)": 12.79, "CCSD(T)": 12.96}, "Hartree–Fock_orbitals_[binding_eV,kinetic_eV,electrons]": [[14.6, 48.0, 2, "moved to the ionisation energy"], [17.6, 92.5, 2], [18.0, 89.0, 4], [18.5, 86.1, 6], [19.2, 81.6, 6], [20.4, 72.7, 4], [21.0, 73.4, 4], [21.6, 74.4, 4], [43.4, 107.7, 6], [44.3, 104.0, 4], [60.9, 50.7, 6], [101.4, 37.1, 2], [716.7, 1013.4, 10]], "BEB_cross_section_Å²": {"15 eV": 0.11, "20 eV": 0.591, "30 eV": 3.08, "50 eV": 6.02, "70 eV": 7.39, "100 eV": 8.15, "200 eV": 7.74, "500 eV": 5.24, "1000 eV": 3.37}, "its_peak": {"eV": 123, "Å²": 8.27}, "BEB_rate_coefficient_for_Maxwellian_electrons_m³_per_s": {"kT = 2 eV": {"value": 1.7e-17, "with_the_methods'_highest_and_lowest_ionisation_energies": [1.7e-17, 2.3e-17]}, "kT = 3 eV": {"value": 2.6e-16, "with_the_methods'_highest_and_lowest_ionisation_energies": [2.6e-16, 3.1e-16]}, "kT = 5 eV": {"value": 3.2e-15, "with_the_methods'_highest_and_lowest_ionisation_energies": [3.2e-15, 3.5e-15]}, "kT = 10 eV": {"value": 2.9e-14, "with_the_methods'_highest_and_lowest_ionisation_energies": [2.9e-14, 3e-14]}}, "on_G₀W₀'s_levels": {"G₀W₀_levels_[binding_eV,kinetic_eV,electrons,make-up]": [[13.0, 54.9, 2, "38% F 2p, 37% H 1s"], [14.9, 95.1, 2, "100% F 2p"], [15.4, 91.2, 4, "100% F 2p"], [15.9, 87.5, 6, "99% F 2p"], [16.6, 82.8, 6, "95% F 2p"], [17.6, 67.0, 2, "72% F 2p"], [18.0, 73.2, 4, "75% F 2p, 20% W 5d"], [18.3, 71.7, 2, "75% F 2p, 21% W 5d"], [18.8, 74.2, 4, "73% F 2p, 21% W 5d"], [37.2, 108.7, 8, "92% F 2s"], [38.0, 102.6, 2, "84% F 2s"], [54.4, 50.3, 6, "96% W 5p", "DFT's"], [90.2, 37.5, 2, "98% W 5s", "DFT's"], [674.9, 1012.9, 10, "100% F 1s", "DFT's"]], "BEB_cross_section_Å²": {"15 eV": 0.102, "20 eV": 1.42, "30 eV": 4.59, "50 eV": 7.96, "70 eV": 9.45, "100 eV": 10.2, "200 eV": 9.39, "500 eV": 6.24, "1000 eV": 3.98}, "its_peak": {"eV": 114, "Å²": 10.2}, "BEB_rate_coefficient_for_Maxwellian_electrons_m³_per_s": {"kT = 2 eV": 2.9e-17, "kT = 3 eV": 4.7e-16, "kT = 5 eV": 5.4e-15, "kT = 10 eV": 4.3e-14}, "agreement": "Its first level, at 13.03 eV, is within 1% of ωB97M-V's vertical ionisation energy. Its peak is 24% above that on Hartree–Fock's levels, and its rate at kT = 3 eV is 81% above theirs."}, "in_ωB97M-V": {"dipole_moment_D": 0.73, "mean_polarisability_Å³": 6.85}, "atoms_in_ωB97X-D3(BJ)_Å": "W 0.000 0.000 0.000; H 0.935 1.287 -0.544; F 0.669 0.590 1.615; F -0.505 -1.539 -0.893; F -1.003 0.872 -1.280; F -1.560 0.016 0.993; F 1.637 -0.844 -0.108", "run_times": ["ωB97X-D3(BJ) relaxations of a neutral species, with its vibrations, and its single points in four functionals and with spin–orbit coupling, and its ions at that structure, its Hartree–Fock orbitals and its dipole in small fields, in PySCF (7 atoms): 622 s on 8 vCPUs (AMD EPYC).", "ωB97X-D3(BJ) single points of a neutral and its cation, with the neutral's Hartree–Fock orbitals and G0W0 levels, in PySCF (7 atoms): 52 s on 4 vCPUs (Intel Xeon)."]}